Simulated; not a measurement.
{"material": "amorphous Al₅₅Si₄₅ oxide", "nominal_atomic_percent": {"Al": 20.18, "O": 63.3, "Si": 16.51}, "how_its_cells_were_made": "The learned potential PET-MAD-S 1.6 cooled 6 melts of about 99 atoms (starting temperature 3800 to 4000 K) at 83 to 87 K/ps, with its pressure corrected to DFT's, to 45% of their starting temperature, and then to 300 K in a few ps. VASP, in r²SCAN+rVV10 without spin, then relaxed each glass's atoms and volume at 0 K. Springs kept the hot anions from pairing. So fast a quench leaves more disorder than a real glass has, and the composition may really crystallise or unmix.", "cell": "Number 2 of 6. One cell's values scatter about the glass's.", "atoms_in_the_cell": {"Al": 20, "O": 64, "Si": 17}, "structure": {"method": "A learned potential's quench, last relaxed in r²SCAN+rVV10 by our DFT code.", "cubic_cell_side_angstrom": 10.737, "positions_angstrom": {"Al": [[1.44, 7.06, 7.78], [8.69, 1.47, 9.36], [1.99, 7.06, 2.02], [9.34, 8.22, 2.08], [8.67, 8.78, 5.79], [4.42, 10.29, 7.09], [3.61, 6.5, 10.01], [8.73, 1.48, 6.12], [2.79, 9.35, 9.37], [1.96, 10.38, 2.47], [9.01, 4.78, 10.14], [4.86, 5.33, 4.79], [3.32, 3.6, 6.2], [6.86, 6.58, 9.8], [0.19, 1.65, 0.94], [0.97, 4.82, 0.02], [0.71, 7.44, 4.54], [2.67, 2.39, 1.0], [10.13, 5.6, 2.54], [8.93, 7.6, 8.35]], "O": [[5.11, 3.7, 5.67], [2.46, 7.46, 3.94], [8.4, 6.03, 9.02], [1.28, 6.77, 0.25], [10.32, 1.67, 2.54], [2.64, 8.85, 1.88], [1.12, 3.18, 0.65], [3.69, 6.91, 1.06], [4.13, 9.25, 10.47], [4.81, 0.8, 5.76], [10.07, 5.23, 0.75], [0.8, 2.91, 6.93], [2.73, 7.56, 8.85], [1.29, 5.4, 7.38], [9.75, 8.23, 0.4], [5.95, 5.99, 3.62], [9.81, 2.37, 5.03], [10.41, 8.76, 5.13], [2.68, 2.17, 5.57], [6.35, 0.5, 1.74], [8.09, 9.37, 2.41], [8.97, 10.6, 5.18], [3.93, 9.27, 5.52], [9.16, 1.61, 7.73], [1.28, 9.36, 10.23], [5.92, 10.06, 3.97], [7.41, 0.24, 9.41], [3.57, 3.68, 7.88], [7.24, 5.28, 0.27], [10.72, 7.6, 8.78], [1.07, 3.27, 4.1], [5.22, 6.55, 9.48], [3.15, 4.72, 4.62], [0.79, 0.59, 5.32], [5.44, 3.85, 9.68], [1.82, 0.87, 1.27], [2.86, 4.86, 10.08], [8.47, 9.25, 7.53], [9.91, 1.15, 10.48], [7.52, 7.98, 4.75], [5.51, 8.7, 1.88], [3.22, 3.27, 2.39], [9.4, 4.16, 3.07], [8.04, 3.18, 10.01], [7.91, 2.08, 3.23], [3.31, 0.1, 3.47], [8.54, 6.69, 2.72], [3.05, 10.34, 8.02], [7.44, 8.24, 9.42], [6.25, 3.05, 1.35], [9.55, 4.54, 6.9], [7.1, 1.98, 5.93], [0.2, 7.39, 2.69], [7.95, 5.43, 5.03], [4.35, 6.68, 5.79], [5.88, 9.66, 7.67], [3.52, 2.29, 10.25], [5.46, 2.08, 3.68], [1.82, 7.75, 6.2], [9.16, 7.12, 6.64], [1.53, 5.31, 2.49], [0.37, 9.99, 3.11], [10.54, 5.96, 4.78], [10.65, 4.33, 9.26]], "Si": [[9.32, 5.7, 5.83], [3.24, 7.74, 5.38], [4.46, 10.5, 4.46], [2.25, 4.09, 3.36], [9.43, 2.64, 3.43], [5.71, 2.21, 5.28], [0.22, 4.22, 7.64], [6.56, 9.81, 2.47], [4.1, 8.52, 1.14], [1.03, 2.23, 5.43], [0.39, 8.05, 10.36], [6.54, 1.94, 2.46], [7.43, 6.57, 3.97], [3.84, 3.61, 9.43], [6.66, 3.77, 10.72], [10.51, 10.33, 4.58], [7.2, 9.66, 8.57]]}}, "density": {"method": "The volume that VASP's r²SCAN+rVV10 gave after the learned potential's quench.", "known_error": "It was 4% from the measured density (root mean square) in 45 oxide glasses and dense films.", "g_per_cm3": 2.74}, "thermal_conductivity": {"method": "Calculated by the harmonic theory of Allen and Feldman, in r²SCAN+rVV10 without spin, by our plane-wave PAW DFT code. That relaxed the cell's atoms again at its volume, to 0.003 eV/Å, and found its force constants by perturbation theory, at 500 eV and Γ. They were interpolated to 4×4×4 wavevectors, with the long-ranged forces of the Born charges. A mode's diffusivity sums its couplings to the others by the heat flux, and we gave that sum's delta function a Gaussian's standard deviation of 1.5 meV, which is four spacings of the lower half of the modes. The modes have Bose–Einstein statistics, and the structure is frozen at every temperature. Anharmonicity, the long free paths of sound waves, any electrons' heat and a film's interfaces are left out.", "known_error": "It usually reads low, and it failed its check on films. For about 55 bulk oxide glasses at room temperature, it gave a median 0.8 of the measured value, and 0.65 to 1.1 for eight in ten. About a quarter of those were measured as diffusivities, which we multiplied by our own heat capacities. For 19 oxide and nitride films the median was 0.8 too, but that range was 0.5 to 1.6, and it predicted the changes between one laboratory's films no better than assuming none. In–Zn and In–Ga–Zn oxides read 0.45 to 0.75, and no oxide of Hf or Zr could be checked. Other temperatures are nearly unchecked, and the cold values can be much lower still, as Si₃N₄'s was at 100 K.", "at_300_k_w_per_m_k": 1.04, "along_x_y_and_z_at_300_k_w_per_m_k": [1.07, 1.02, 1.04], "by_temperature_w_per_m_k": {"100 K": 0.462, "150 K": 0.678, "200 K": 0.837, "250 K": 0.954, "300 K": 1.04, "400 K": 1.16, "500 K": 1.23, "600 K": 1.27}}, "dielectric_response": {"method": "Perturbation theory in r²SCAN+rVV10 by our DFT code, on a shifted 2×2×2 mesh, with the ions' part from the harmonic modes at Γ. One soft mode can dominate that part in a cell.", "known_error": "These weren't themselves checked against measurements. In 356 oxide cells both constants were a median 2% above those of a method in VASP, whose static constant erred by about 25% against measured oxides. That one was 1.6 to 1.8 times too high for five of nine films with much La or Zr, and only 0.4 to 0.6 of the four highest measured constants, those of Nb₂O₅, SrTa₂O₆, LaLuO₃ and a bismuth borate.", "electronic_dielectric_constant": 2.52, "static_dielectric_constant": 6.09, "mean_born_charges_e": {"Al": 2.73, "O": -1.7, "Si": 3.19}}, "run_times": ["r²SCAN+rVV10 relaxation, perturbation theory with a field and Allen–Feldman sums in our DFT code (101 atoms): 390 s on 16 vCPUs (AMD EPYC)."]}